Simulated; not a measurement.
{"material": "amorphous MgAl₂O₄", "defect": "interstitial Cu", "method": "These results are calculated by density functional theory, in the hybrid HSE06 unless a key names another functional. The film is modelled by 6 periodic cells, with no surface, which were chosen from 8 for a low energy and a wide gap. First the learned potential PET-MAD-S 1.6 quenched them from the melt at about 60 K/ps, with springs to keep hot anions from pairing. r²SCAN then aged each by keeping whichever of over 100 local disturbances lowered it, and r²SCAN+rVV10 relaxed it to zero stress. Plain r²SCAN then relaxed its atoms once more. Each site is a random hollow of a cell. The film only relaxes about the defect, and isn't melted or annealed with it, so an impurity that was there during growth may be bonded otherwise. The search can move the defect by a bond or more, and to another place at each charge. Our plane-wave PAW DFT code relaxed each charge at fixed volume and spin, first in r²SCAN (500 eV) from distorted starts and from the neighbouring charges' structures, and then in HSE06 (450 eV) from the best of those, at the k-point (¼, ¼, ¼), with Γ too for the band edges. Spin–orbit coupling and zero-point motion are left out. Charged cells have Kumagai and Oba's correction, and vertical levels that of Gake et al., both in our own code, with the film's dielectric constants from perturbation theory in r²SCAN, at Γ in one to three of its cells.", "known_error": "In our tests, mostly on vacancies, H and main-group guests in oxides and nitrides, a site's thermodynamic level in HSE06 moved by 0.05 eV in VASP at the same structures (root mean square), by 0.2 in a cell four times as large, and by 0.2 with 60% more starts, which moved a mean of six sites by 0.1. Most hardly moved, and a few by 1 eV or more. Those starts moved HSE06's vertical levels by 0.4 eV, and formation energies in both HSE06 and r²SCAN by 0.2, apart from two sites in Si₃N₄. Where we compared them, HSE06's gaps of such cells lay from about 1.5 eV under measured ones (SiO₂ and AlN) to about 1 over (Nb₂O₅), so whether a level near an edge is in a real film's gap isn't settled.", "check_against_measurements": "In HSE06, eleven vertical levels in amorphous oxides were 0.9 eV from measured absorption, photoemission and detrapping energies (root mean square), which misses our bar of 0.6, though an absorption also has the attraction that these leave out. The error in a change was 1.2 eV, against 2.1 for predicting none. HSE06's thermodynamic levels in two silicate glasses failed against redox potentials in melts: under 80% of pairs were in order, and changes were worse than predicting none. A melt compensates each charge and these cells don't, and the errors follow the defect's charge, by about 1 eV for each unit.", "definitions": "A level is the Fermi level at which two relaxed charges are equal in energy, whatever barrier lies between them. A vertical level keeps the atoms of its first charge, and has no attraction between electron and hole. Each method's edges are its own highest filled and lowest empty levels of the same cell with nothing added. They can be tail states, and they and the film's own traps can lie on the miscoordinated atoms that a fast quench leaves. U is the level at which a charge gains an electron less that at which it loses one. It is given only at sites where every carrier is on or beside the defect, and the spin on the Cu changes in both steps with no bond between anions made or broken, so its mean needn't be the difference of the mean levels. A carrier counts as spread if under about half of it lies in a sphere of 15 atoms' volume. So small a cell can't hold a shallow, hydrogen-like state. A state with no unpaired electron is spin-restricted. Each method has its own state of each charge, which is the lowest that it found, except that one with a spread carrier has to be 0.7 eV lower to count, and one with a carrier trapped elsewhere 0.5 eV. Charges that weren't tried can be lower, as the film itself can trap further carriers. A bond is any contact within 0.45 Å of the covalent radii's sum that no third atom bridges at over 80°. Formation energies have the Fermi level at the method's own valence edge, and exchange atoms with fcc Cu. They leave out what the glass itself gained, where undoing the defect shows a gain. If the Cu held all the change, its formal valence would be the charge. An atom's spin or share is that in its Voronoi cell.", "charges_tried": ["+3", "+2", "+1", "0", "−1"], "site": "6 of 6", "place_angstrom": [2.85, 8.88, 6.94], "the_host_cells_atoms_by_number_of_bonds_in_r2scan": {"Al": {"4": 23, "5": 6, "6": 1}, "Mg": {"4": 3, "5": 10, "6": 2}, "O": {"2": 1, "3": 36, "4": 23}}, "structure_before_relaxing_made_from_the_r2scan_host": {"lattice_angstrom": [[10.777, 0.455, 0.009], [0.46, 10.719, 0.26], [0.009, 0.255, 10.437]], "positions_angstrom": {"Al1": [5.58, 5.84, 9.17], "Al2": [3.42, 5.68, 2.55], "Al3": [3.19, 7.6, 10.4], "Al4": [10.91, 7.43, 4.45], "Al5": [8.45, 6.9, 9.33], "Al6": [9.54, 1.16, 0.2], "Al7": [2.92, 4.73, 9.94], "Al8": [7.82, 10.44, 2.09], "Al9": [3.44, 0.63, 5.79], "Al10": [1.06, 5.34, 6.93], "Al11": [5.1, 0.59, 8.4], "Al12": [5.46, 10.96, 3.28], "Al13": [1.21, 2.28, 7.05], "Al14": [6.69, 5.85, 2.71], "Al15": [5.14, 2.85, 4.36], "Al16": [1.05, 9.65, 5.52], "Al17": [4.01, 3.77, 7.15], "Al18": [10.53, 1.83, 4.26], "Al19": [8.96, 7.82, 1.98], "Al20": [1.14, 8.8, 1.33], "Al21": [8.56, 9.92, 9.48], "Al22": [2.88, 5.2, 4.97], "Al23": [10.39, 8.37, 7.39], "Al24": [2.62, 1.91, 9.52], "Al25": [9.21, 4.4, 7.42], "Al26": [1.63, 0.43, 1.91], "Al27": [6.62, 8.29, 3.85], "Al28": [11.25, 3.87, 10.9], "Al29": [7.09, 1.99, 6.51], "Al30": [5.28, 3.91, 1.31], "Mg31": [6.42, 8.4, 0.44], "Mg32": [6.76, 9.64, 7.0], "Mg33": [8.61, 10.13, 4.85], "Mg34": [3.24, 8.6, 4.04], "Mg35": [9.54, 4.7, 3.35], "Mg36": [6.44, 4.97, 5.8], "Mg37": [7.59, 2.41, 3.0], "Mg38": [1.14, 10.15, 9.04], "Mg39": [9.51, 1.0, 7.07], "Mg40": [8.37, 6.99, 5.31], "Mg41": [8.75, 4.52, 0.59], "Mg42": [4.3, 10.02, 1.06], "Mg43": [0.45, 5.89, 0.9], "Mg44": [6.89, 3.56, 8.7], "Mg45": [2.75, 2.63, 2.42], "O46": [10.46, 10.87, 4.7], "O47": [2.54, 9.39, 2.22], "O48": [1.3, 1.29, 8.51], "O49": [1.77, 8.66, 10.11], "O50": [1.33, 8.23, 4.53], "O51": [3.48, 6.61, 4.06], "O52": [3.31, 3.4, 8.81], "O53": [2.79, 4.26, 3.44], "O54": [5.02, 10.57, 7.17], "O55": [6.17, 4.46, 10.26], "O56": [7.74, 4.51, 2.29], "O57": [11.22, 9.96, 7.28], "O58": [10.61, 4.61, 1.73], "O59": [6.79, 0.56, 3.42], "O60": [9.0, 8.45, 8.53], "O61": [0.23, 3.79, 7.29], "O62": [2.77, 5.04, 6.8], "O63": [7.05, 7.43, 2.1], "O64": [9.5, 6.68, 3.57], "O65": [8.37, 9.09, 3.19], "O66": [1.2, 4.74, 10.0], "O67": [4.53, 8.32, 0.25], "O68": [2.71, 10.2, 5.5], "O69": [9.26, 2.89, 3.88], "O70": [8.2, 11.1, 6.63], "O71": [6.72, 2.97, 5.14], "O72": [2.91, 2.23, 6.52], "O73": [7.25, 8.64, 5.49], "O74": [3.59, 3.76, 0.94], "O75": [3.87, 0.73, 9.61], "O76": [3.85, 6.18, 9.47], "O77": [6.9, 10.19, 9.01], "O78": [8.41, 9.19, 0.7], "O79": [9.37, 0.44, 9.09], "O80": [1.0, 5.57, 5.15], "O81": [8.39, 5.31, 6.21], "O82": [0.62, 10.52, 1.11], "O83": [8.37, 2.8, 7.48], "O84": [9.88, 8.12, 5.76], "O85": [5.13, 9.24, 3.8], "O86": [0.14, 1.45, 6.0], "O87": [4.4, 1.28, 4.47], "O88": [6.14, 10.24, 1.61], "O89": [1.12, 1.51, 3.17], "O90": [9.79, 3.11, 10.33], "O91": [4.51, 4.16, 5.38], "O92": [5.55, 2.85, 2.65], "O93": [8.17, 1.18, 1.26], "O94": [6.62, 6.41, 4.37], "O95": [2.45, 6.37, 1.26], "O96": [9.14, 6.56, 0.51], "O97": [6.7, 7.16, 9.39], "O98": [1.72, 1.91, 0.62], "O99": [0.48, 6.57, 7.94], "O100": [3.46, 0.77, 2.1], "O101": [5.12, 5.5, 2.06], "O102": [5.79, 2.13, 7.78], "O103": [8.58, 5.16, 8.91], "O104": [5.59, 4.83, 7.69], "O105": [10.78, 8.09, 1.86], "Cu106": [2.85, 8.88, 6.94]}}, "gap_in_hse06_ev": 5.0, "gap_in_r2scan_ev": 3.91, "levels": [{"charges": "+3/+2", "above_valence_edge_in_hse06_ev": -0.14, "below_conduction_edge_in_hse06_ev": 5.14, "above_valence_edge_in_r2scan_ev": -0.5, "notes_on_hse06": ["Here it lies below the valence edge, so charge +3 is at best metastable."]}, {"charges": "+2/+1", "above_valence_edge_in_hse06_ev": 2.1, "below_conduction_edge_in_hse06_ev": 2.9, "above_valence_edge_in_r2scan_ev": 1.3}, {"charges": "+1/0", "above_valence_edge_in_hse06_ev": 3.88, "below_conduction_edge_in_hse06_ev": 1.13, "above_valence_edge_in_r2scan_ev": 2.88}, {"charges": "0/−1", "above_valence_edge_in_hse06_ev": 3.64, "below_conduction_edge_in_hse06_ev": 1.37, "above_valence_edge_in_r2scan_ev": 2.73}, {"charges": "+1/−1", "above_valence_edge_in_hse06_ev": 3.76, "below_conduction_edge_in_hse06_ev": 1.25, "above_valence_edge_in_r2scan_ev": 2.81}], "vertical_levels": [{"from_charge": "+3", "to_charge": "+2", "above_valence_edge_in_hse06_ev": 1.4, "below_conduction_edge_in_hse06_ev": 3.61}, {"from_charge": "+2", "to_charge": "+3", "above_valence_edge_in_hse06_ev": -1.53, "below_conduction_edge_in_hse06_ev": 6.54, "notes_on_hse06": ["Here it lies within the valence band."]}, {"from_charge": "+2", "to_charge": "+1", "above_valence_edge_in_hse06_ev": 3.93, "below_conduction_edge_in_hse06_ev": 1.08}, {"from_charge": "0", "to_charge": "+1", "above_valence_edge_in_hse06_ev": 2.06, "below_conduction_edge_in_hse06_ev": 2.94}, {"from_charge": "0", "to_charge": "−1", "above_valence_edge_in_hse06_ev": 5.11, "below_conduction_edge_in_hse06_ev": -0.1, "notes_on_hse06": ["Here it lies within the conduction band."]}, {"from_charge": "−1", "to_charge": "0", "above_valence_edge_in_hse06_ev": 2.19, "below_conduction_edge_in_hse06_ev": 2.81}], "u_by_charge_in_hse06_ev": {"+2": 2.24, "+1": 1.78, "0": -0.24}, "states_in_hse06": [{"charge": "+3", "unpaired_electrons": 0, "carriers": "on or beside the defect", "formation_energy_in_r2scan_ev": -0.98, "correction_included_in_hse06_ev": 2.35, "bonds_of_the_added_Cu": "O at 1.77, O at 1.83, O at 1.84, O at 2.09 Å", "other_minima": [{"uncorrected_energy_over_this_in_hse06_ev": 0.7, "unpaired_electrons": 2}], "unpaired_electrons_tried_in_either_method": [0, 2], "starts": {"HSE06": 2, "r²SCAN": 24}, "largest_force_ev_per_angstrom": 0.014, "relaxed_positions_of_atoms_that_moved_over_0.15_angstrom": {"Al2": [3.4, 5.5, 2.35], "Al4": [10.82, 7.58, 4.2], "Al6": [9.58, 1.18, 0.35], "Al9": [2.66, 1.15, 4.99], "Al10": [0.82, 5.29, 6.7], "Al11": [5.09, 0.35, 8.36], "Al17": [3.79, 3.84, 7.0], "Al20": [1.11, 8.85, 1.47], "Al21": [8.63, 9.94, 9.65], "Al22": [2.76, 5.1, 4.76], "Al23": [10.24, 8.4, 7.26], "Al25": [9.07, 4.38, 7.56], "Al30": [5.57, 4.02, 1.31], "Mg32": [6.77, 8.76, 7.76], "Mg33": [8.69, 10.12, 4.99], "Mg34": [3.09, 8.36, 3.9], "Mg35": [10.27, 4.75, 3.56], "Mg39": [9.47, 1.04, 7.28], "Mg40": [8.46, 6.72, 5.22], "Mg44": [6.51, 3.32, 8.63], "Mg45": [3.23, 2.67, 2.12], "O46": [10.58, 10.78, 4.62], "O49": [1.68, 8.69, 10.24], "O50": [1.36, 8.12, 4.8], "O51": [3.35, 6.48, 3.87], "O53": [2.65, 4.12, 3.27], "O54": [5.05, 9.77, 7.52], "O55": [6.15, 4.5, 10.1], "O56": [7.4, 4.34, 2.07], "O61": [0.06, 3.74, 7.19], "O62": [2.56, 5.08, 6.57], "O64": [9.36, 6.58, 3.48], "O65": [8.22, 9.03, 3.4], "O68": [2.94, 10.13, 5.59], "O69": [9.48, 2.97, 3.81], "O70": [8.37, 11.1, 6.63], "O72": [2.63, 2.38, 6.28], "O73": [6.61, 8.79, 5.73], "O74": [3.77, 3.98, 0.83], "O76": [3.83, 6.27, 9.34], "O77": [6.93, 10.14, 9.3], "O78": [8.53, 9.24, 0.9], "O79": [9.46, 0.42, 9.24], "O80": [0.69, 5.47, 4.87], "O81": [8.21, 5.31, 6.4], "O82": [0.63, 10.6, 1.4], "O83": [8.21, 2.79, 7.58], "O84": [9.61, 8.24, 5.61], "O85": [5.03, 9.24, 3.96], "O86": [0.16, 1.27, 6.09], "O88": [6.13, 10.14, 1.78], "O89": [1.42, 1.31, 3.64], "O92": [5.32, 2.76, 2.59], "O97": [6.73, 7.17, 9.07], "O98": [1.83, 1.95, 0.71], "O99": [0.13, 6.47, 7.71], "O102": [5.69, 1.83, 7.59], "O103": [8.72, 5.18, 9.08], "O104": [5.41, 4.74, 7.6], "O105": [10.82, 8.13, 2.28], "Cu106": [4.93, 9.54, 5.77]}}, {"charge": "+2", "unpaired_electrons": 1, "carriers": "on or beside the defect", "lowest_of_the_charges_tried_at_fermi_levels": "below 2.10 eV", "formation_energy_in_r2scan_ev": -1.49, "correction_included_in_hse06_ev": 1.16, "bonds_of_the_added_Cu": "O at 1.79, O at 1.89, O at 2.07, O at 2.38 Å", "atoms_with_most_spin": [{"atom": "Cu106", "spin": 0.72}, {"atom": "O73", "spin": 0.12, "from_the_added_atom_angstrom": 2.1, "bonds": "Al at 1.89, Mg at 2.03, Cu at 2.07, Mg at 2.23, Mg at 2.31 Å"}], "unpaired_electrons_tried_in_either_method": [1], "starts": {"HSE06": 1, "r²SCAN": 20}, "largest_force_ev_per_angstrom": 0.03, "relaxed_positions_of_atoms_that_moved_over_0.15_angstrom": {"Al1": [5.58, 5.84, 9.0], "Al4": [10.79, 7.55, 4.22], "Al6": [9.58, 1.18, 0.36], "Al7": [2.98, 4.76, 9.8], "Al9": [2.62, 1.12, 4.96], "Al10": [0.85, 5.31, 6.68], "Al11": [5.11, 0.33, 8.39], "Al17": [3.78, 3.84, 6.95], "Al20": [1.12, 8.84, 1.48], "Al21": [8.67, 9.94, 9.66], "Al22": [2.76, 5.11, 4.74], "Al25": [9.08, 4.4, 7.52], "Al30": [5.58, 3.99, 1.24], "Mg32": [6.85, 8.8, 7.7], "Mg33": [8.61, 10.04, 5.04], "Mg34": [3.11, 8.46, 3.98], "Mg35": [10.15, 4.78, 3.59], "Mg39": [9.47, 1.03, 7.27], "Mg44": [6.52, 3.33, 8.61], "Mg45": [3.27, 2.69, 2.09], "O50": [1.33, 8.12, 4.75], "O51": [3.4, 6.54, 3.93], "O52": [3.15, 3.4, 8.61], "O53": [2.71, 4.2, 3.19], "O54": [5.15, 9.78, 7.55], "O55": [6.25, 4.55, 10.07], "O56": [7.39, 4.34, 2.04], "O61": [0.08, 3.78, 7.19], "O62": [2.58, 5.1, 6.54], "O64": [9.32, 6.62, 3.53], "O65": [8.24, 9.03, 3.36], "O69": [9.42, 2.98, 3.81], "O70": [8.34, 11.07, 6.68], "O72": [2.6, 2.39, 6.22], "O73": [6.92, 8.6, 5.69], "O74": [3.88, 3.75, 0.63], "O76": [3.85, 6.26, 9.33], "O77": [6.97, 10.15, 9.33], "O78": [8.58, 9.24, 0.9], "O79": [9.48, 0.44, 9.24], "O80": [0.72, 5.44, 4.85], "O81": [8.22, 5.34, 6.35], "O82": [0.61, 10.59, 1.4], "O83": [8.21, 2.81, 7.57], "O84": [9.7, 8.23, 5.64], "O86": [0.09, 1.33, 6.09], "O89": [1.37, 1.36, 3.61], "O91": [4.42, 4.1, 5.23], "O92": [5.34, 2.8, 2.59], "O97": [6.75, 7.19, 9.04], "O99": [0.27, 6.5, 7.73], "O102": [5.69, 1.84, 7.63], "O103": [8.78, 5.21, 9.04], "O104": [5.41, 4.73, 7.57], "O105": [10.84, 8.09, 2.25], "Cu106": [5.07, 9.53, 5.78]}}, {"charge": "+1", "unpaired_electrons": 0, "carriers": "on or beside the defect", "lowest_of_the_charges_tried_at_fermi_levels": "above 2.10 eV and below 3.76 eV", "formation_energy_in_r2scan_ev": -0.19, "correction_included_in_hse06_ev": 0.45, "bonds_of_the_added_Cu": "O at 1.90, O at 1.93 Å", "other_minima": [{"uncorrected_energy_over_this_in_hse06_ev": 0.35, "unpaired_electrons": 0}], "unpaired_electrons_tried_in_either_method": [0, 2], "starts": {"HSE06": 2, "r²SCAN": 19}, "largest_force_ev_per_angstrom": 0.018, "relaxed_positions_of_atoms_that_moved_over_0.15_angstrom": {"Al11": [5.18, 0.74, 8.4], "O67": [4.47, 8.4, -0.03], "O77": [6.97, 10.33, 8.94], "O102": [5.77, 2.22, 7.65], "Cu106": [4.44, 9.22, 8.6]}}, {"charge": "0", "unpaired_electrons": 1, "carriers": "on or beside the defect", "formation_energy_in_r2scan_ev": 2.69, "bonds_of_the_added_Cu": "O at 2.07, O at 2.19, Mg at 2.78 Å", "atoms_with_most_spin": [{"atom": "Cu106", "spin": 0.45}, {"atom": "Mg38", "spin": 0.12, "from_the_added_atom_angstrom": 2.8, "bonds": "O at 1.97, O at 1.99, O at 2.04, O at 2.47, Cu at 2.78 Å"}], "unpaired_electrons_tried_in_either_method": [1], "starts": {"HSE06": 2, "r²SCAN": 19}, "largest_force_ev_per_angstrom": 0.013, "relaxed_positions_of_atoms_that_moved_over_0.15_angstrom": {"Al3": [3.08, 7.63, 10.31], "Al4": [10.89, 7.52, 4.23], "Al10": [0.97, 5.35, 6.77], "Al20": [1.06, 8.81, 1.46], "Mg38": [1.37, 9.98, 8.89], "O49": [1.51, 8.56, 10.25], "O67": [4.44, 8.41, 0.05], "O80": [0.94, 5.61, 5.0], "O82": [0.54, 10.52, 1.31], "O84": [9.85, 8.21, 5.62], "O99": [0.3, 6.5, 7.81], "O105": [10.82, 8.04, 2.2], "Cu106": [3.99, 9.18, 8.41]}}, {"charge": "−1", "unpaired_electrons": 0, "carriers": "on or beside the defect", "lowest_of_the_charges_tried_at_fermi_levels": "above 3.76 eV", "formation_energy_in_r2scan_ev": 5.43, "correction_included_in_hse06_ev": -0.04, "bonds_of_the_added_Cu": "O at 2.24, Mg at 2.52, Al at 2.58 Å", "unpaired_electrons_tried_in_either_method": [0], "starts": {"HSE06": 1, "r²SCAN": 13}, "largest_force_ev_per_angstrom": 0.023, "relaxed_positions_of_atoms_that_moved_over_0.15_angstrom": {"Al2": [3.44, 5.71, 2.39], "Al3": [3.16, 7.7, 10.09], "Al4": [10.89, 7.54, 4.22], "Al10": [0.98, 5.37, 6.73], "Al17": [3.91, 3.9, 7.11], "Al20": [1.04, 8.85, 1.43], "Al22": [2.84, 5.26, 4.81], "Mg38": [1.65, 9.89, 8.78], "Mg39": [9.57, 0.99, 7.23], "O49": [1.52, 8.59, 10.26], "O51": [3.45, 6.66, 3.88], "O62": [2.7, 5.13, 6.64], "O67": [4.45, 8.24, 0.45], "O74": [3.66, 3.62, 0.85], "O79": [9.22, 0.5, 9.14], "O80": [0.93, 5.61, 4.95], "O82": [0.49, 10.55, 1.32], "O84": [9.84, 8.23, 5.62], "O95": [2.5, 6.18, 0.98], "O99": [0.27, 6.5, 7.78], "O102": [5.94, 2.02, 7.85], "O105": [10.85, 8.04, 2.2], "Cu106": [3.79, 8.9, 7.9]}}]}